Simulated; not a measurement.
{"fragment": "CCCO", "formula": "C3O", "face": "Rh(211)", "about": "Part of a network of reactions for the thermal atomic layer deposition of Rh on itself. The slab was cut from the crystal at rev-vdW-DF2's lattice (a = 3.811 Å), and is 8.4 Å thick, with its lowest 50% of atoms held. It has (111) terraces three atoms wide, between (100) steps. In rev-vdW-DF2's tests of this slab with Cl, CO and an adatom, a finer k-mesh than the energies' moved an energy of adsorption by up to 0.02 eV (1.3%), a wider cell (where the site was the same) by 0.006 eV (0.4%), and more held layers by 0.03 eV (1.7%), where the percentages are of those energies' mean size. The clean slab has no moment in rev-vdW-DF2, but r²SCAN+rVV10 has a magnetic state that is 2 meV an atom lower, which isn't used.", "method": "Plane-wave PAW DFT. rev-vdW-DF2 made the structures and vibrations, from starts that learned potentials proposed, and r²SCAN+rVV10, optB88-vdW and RPBE are single points on those structures. optB88-vdW is close kin to rev-vdW-DF2, so their agreement shows little, and RPBE has no dispersion, so it binds large fragments too weakly. A star marks what is adsorbed. Each fragment is alone in its cell on a clean face, where a film that grows is crowded and rough. Energies are electronic, with no zero-point energy unless they say so. The slab is Rh72, with its lowest 36 atoms held, in a cell of 1.07 nm² by 25 Å, with a dipole correction. Its k-mesh is 2×2 shifted for structures and 3×3 for energies, which are extrapolated from a Gaussian smearing of 0.2 eV. Each energy had a search for lower electronic states. rev-vdW-DF2's also tested for a magnet, and the other methods have spin only where it found one. Free molecules and solids were relaxed in rev-vdW-DF2 too, in cells and meshes of their own, and each method has one cutoff for them and the slab. Atoms count as bonded within 1.22 times the sum of their covalent radii plus 0.1 Å, and hollows of different stacking aren't told apart. Wavenumbers are with the slab held still, so by the reduced mass the stretch of a bond to one of its atoms is too low, by up to about half where that atom is much the lighter.", "search": "The learned potential PET-MAD relaxed 112 starts, which were made by docking it at random sites. It then tried 64 changes to the lowest. Another learned potential relaxed 144 more starts. DFT relaxed 4 of the proposed structures.", "known_errors": ["Against 9 binding energies of H, O and small molecules on Ru, Rh and Ir, derived from measurements, the mean absolute error was 0.33 eV (29% of the mean size) in rev-vdW-DF2, 0.49 (43%) in r²SCAN+rVV10, 0.33 (29%) in optB88-vdW and 0.29 (25%) in RPBE. In rev-vdW-DF2, all of them were too strong. RPBE's error is mostly that of NH₃ and two alkanes, which it binds too weakly or not at all. In rev-vdW-DF2, 7 differences between them of over 0.2 eV (0.61 on average) were 25% off, and 100% had the right sign. So rev-vdW-DF2 missed our pass mark (0.2 eV and 25%, with differences under 50% off and 85% right in sign). Trends between faces are barely tested. No measured case had a halogen, a precursor or a large ligand, or was on Mo or a compound.", "No measured case had B, Si, P, a bare cluster or a C–C scission, and the error in an energy of formation grows with each atom.", "A random 75 early fragments were searched again, about three times as hard and from another seed. In rev-vdW-DF2 that found a state over 0.1 eV lower (3% of a mean formation energy) in 6 of them, by at most 0.8 eV. The larger ones among them had had about 50 to 65 starts on PET-MAD, where later ones have 112."], "formation_energy_eV": {"reaction": "3 CH4(g) + H2O(g) → CCCO* + 7 H2(g)", "rev-vdW-DF2": 3.78, "r²SCAN+rVV10": 4.17, "optB88-vdW": 3.84, "RPBE": 4.82, "range": "1.04 eV, 25% of their mean size (0.39 eV without RPBE)", "signs": "agree"}, "in_rev-vdW-DF2": {"bonded": "C to 3 Rh; C to 2 Rh; C to 1 Rh", "bonds_to_the_slab_Å": {"C1–Rh(s)": [1.99, 2.01, 2.03], "C2–Rh(s)": [2.06, 2.15], "C3–Rh(s)": [2.03]}, "own_bonds_Å": {"C1–C2": 1.42, "C2–C3": 1.42, "C3–O4": 1.19}, "bader_charge_e": -0.57, "bader_charges_e": {"C1": -0.29, "C2": -0.16, "C3": 0.92, "O4": -1.03}, "work_function_eV": {"clean": 5.15, "with_it": 5.56}, "d_band_centre_of_the_bonded_atoms_when_clean_eV": -1.76, "largest_move_of_a_slab_atom_Å": 0.16, "wavenumbers_cm-1": "64 155 281 347 376 417 443 479 601 836 1238 1852", "poses_and_their_eV_above_it_on_the_structures_mesh": [["C to 3 Rh; C to 2 Rh; C to 1 Rh", 0.0], ["C to 3 Rh; C to 2 Rh", 0.17], ["C to 4 Rh; C to 2 Rh; C to 1 Rh", 0.32], ["C to 2 Rh; C to 3 Rh; C to 1 Rh", 0.49]], "structure_Å": "C1 0.00 0.00 0.06; C2 -0.74 -0.86 0.91; C3 -0.39 -1.82 1.88; O4 -0.17 -2.11 3.01; Rh(s) 0.90 -1.12 -1.36; Rh(s) -1.24 0.65 -1.39; Rh(s) 1.21 1.45 -0.56; Rh(s) -2.61 -1.08 0.08; Rh(s) -0.53 -2.86 0.15"}, "run_times": ["a search for a fragment's poses with the learned potential PET-MAD (76 atoms): 621 s on 16 vCPUs (AMD EPYC).", "relaxations with a learned potential, and not DFT (76 atoms): 10 s on one shared H100.", "rev-vdW-DF2 relaxation of a slab, 5 runs (72 to 76 atoms): 34 to 176 s each on 16 vCPUs (AMD EPYC).", "rev-vdW-DF2 single point on a slab, with a search for lower electronic states, 3 runs (72 to 76 atoms): 25 to 525 s each on 16 vCPUs (AMD EPYC).", "r²SCAN+rVV10 single point on a slab, with a search for lower electronic states, 2 runs (72 to 76 atoms): 122 to 271 s each on 16 vCPUs (AMD EPYC).", "optB88-vdW single point on a slab, with a search for lower electronic states, 2 runs (72 to 76 atoms): 38 to 73 s each on 16 vCPUs (AMD EPYC, Intel Xeon).", "RPBE single point on a slab, with a search for lower electronic states, 2 runs (72 to 76 atoms): 29 to 60 s each on 16 vCPUs (AMD EPYC).", "rev-vdW-DF2 force constants of an adsorbate by finite differences in the DFT code (76 atoms): 435 s on 16 vCPUs (AMD EPYC)."]}